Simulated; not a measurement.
{"formula": "LaSc2Ga4", "space_group": "Immm", "property": "plasma frequency and Fermi velocity", "method": {"name": "r²SCAN", "program": "The DFT code and BoltzTraP2 26.3.1", "known_error": "In our tests on 28 metals, its plasma frequencies missed the measured ones by 13% in the median and were mostly too high, most of all in the magnets Fe and FeSn, at 1.7 and 2.6 times the measured."}, "notes": ["BoltzTraP2 interpolated the bands from 282 irreducible k-points. The sums over the Fermi surface are at 300 K, without spin–orbit coupling. The plasma frequency is Drude's, unscreened. All electrons are taken to have one mean free path λ, which isn't calculated. Correlations that make electrons heavier are left out."], "structure": {"cell": {"a": 4.088, "b": 4.226, "c": 17.629}, "sites": [["La", "2a", 0, 0, 0], ["Sc", "4j", 0.5, 0, 0.1858], ["Ga", "4i", 0, 0, 0.4274], ["Ga", "4j", 0.5, 0, 0.3455]], "relaxed_in": "r²SCAN", "starting_structure": "a calculated one from the Alexandria database"}, "values": {"plasma_frequency_eV": 2.95, "rms_fermi_velocity_1e5_m_per_s": 3.4, "resistivity_times_mean_free_path_1e-16_ohm_m2": 21.0, "lowest_plasma_frequency_eV": 2.01, "highest_plasma_frequency_eV": 3.59, "resistivity_times_mean_free_path_along_best_axis_1e-16_ohm_m2": 15.0, "resistivity_times_mean_free_path_along_worst_axis_1e-16_ohm_m2": 37.6}, "ground_state": {"method": "r²SCAN", "program": "dft", "energy_above_hull_meV_per_atom": 44, "magnetic_order": "none"}, "notes_on_the_results": {"notes": ["The plasma frequency is 3.59 eV along a, 3.01 along b and 2.01 along c, with a root mean square of 2.95. On their own k-mesh, these sums have 0.63 states per eV and atom at the Fermi level.", "The resistivity times λ is 15.0 × 10⁻¹⁶ Ω m² along a, 20.2 along b and 37.6 along c, with a harmonic mean of 21.0."]}, "run_times": {"this_property": ["r²SCAN single point with band energies (7 atoms, 320 k-points, bands at 98 k-points): 19 s on 4 vCPUs (AMD EPYC).", "r²SCAN single point with band energies, 2 runs (7 atoms, 320 k-points): 9 s (bands at 282 k-points) and 13 s (bands at 320 k-points) on 16 vCPUs (AMD EPYC).", "BoltzTraP2, band interpolation and Boltzmann transport, 2 runs (7 atoms, 6 bands): 2 s (98 irreducible k-points) and 2 s (282 irreducible k-points) on 4 vCPUs (Intel Xeon).", "Together these used 7.4 vCPU-minutes."]}}